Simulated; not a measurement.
{"material": "amorphous Zr₀.₆Y₀.₄O₁.₈ on monolayer MoS₂", "family": "amorphous insulators on monolayer channels", "design": {"channel": "MoS2", "host": "Zr", "guest": "Y", "share": 0.4, "nitrogen": 0}, "what": "one periodic stack of amorphous Zr₀.₆Y₀.₄O₁.₈ and monolayer MoS₂, with two interfaces", "formula": "Mo12Y16Zr24H8O76S24", "method": "A stack is periodic, with one perfect trigonal prismatic sheet of 12 formula units between the two faces of a film of the insulator. The film was melted and quenched alone by the learned potential PET-MAD, with every mass set to 25 u, and four hydrogens on each face, which extra anions balance (two H₂O in an oxide). Restraints kept it within 21 Å, the anions apart, and each hydrogen on an anion near its face. That potential, with D3's dispersion, laid the sheet on the film and set the stack's height. Then r²SCAN+rVV10 relaxed its atoms for up to about eight steps at Γ, and r²SCAN at one other k-point lined up the sheet and the film's middle by the potentials at their atoms. The insulator's edges are medians over 6 cells of the glass alone, which PET-MAD quenched and r²SCAN relaxed. They are from PBE0 with 1/ε∞ of exact exchange, in one snapshot of PET-MAD's zero-point and 300 K vibrations. The sheet is cut from the 2H crystal, as r²SCAN+rVV10 relaxes that. Its edges are the free sheet's in HSE06, each moved as spin–orbit coupling moves r²SCAN's. The code is our DFT code, but for the crystal, the spin–orbit shifts and the glass's ε∞, which are VASP's.", "check_against_measurements": {"summary": "This method failed its check, against 20 barriers for holes by photoemission on MoS₂ and WS₂ of one or more layers. A change of insulator was 1.31 eV off (root mean square), where 0.5 was allowed and predicting no change gives 1.28. The values were 1.0 eV off, and the worst, one each of TiO₂ and ZnO, 2.5 eV. Three changes of channel on silica were 0.95 eV off, against 0.57. Six conduction edges by internal photoemission were from 0.4 eV too low to 1.4 eV too high. These figures are from before hydrogen was tethered to the anions in the melt. The channel's gap, which the barrier for electrons subtracts, is unchecked, as are the density, the permittivity and the bonds.", "properties": {}}, "caveats": ["The barriers rest on the dipoles of the film's faces, which the potential and the assumed amount of hydrogen set, and the standard errors leave that out. The potential feels no long-range field, and nothing keeps a film unpolarised. So a stack's barriers are for the film's middle, between faces whose own can differ by 2 eV. An insulator that is grown on a sheet may meet it quite differently, and its screening of the sheet's gap isn't included.", "A stack has a gap if r²SCAN gives it over 0.3 eV at its one k-point. The others are averaged in, and the mean is unsound if they are the majority.", "By our own rule, a cell is partly crystallised if its cations' strongest Bragg peak is over half a perfect crystal's. Glassy ones have 0.15 to 0.4 of it, and some lie between.", "The hybrid's gaps of these glasses can miss those of real films by about 2 eV either way. Silica's is 9.9 eV against a measured 8.9 (Afanas'ev and Stesmans, 2000).", "The quick quench leaves defects in some films, such as molecules of water, or silicon with under four anions."], "against_photoemission": "This very pair wasn't compared. In the check's ZrO₂ on monolayer MoS₂, the barrier for holes is 1.51 eV below one group's measured value. In the check's ZrO₂ on multilayer MoS₂, the barrier for holes is 0.23 eV above one group's measured value. Those two groups' measurements conflict by about 1.7 eV, once the calculated change with thickness is allowed for. This design may miss by another amount.", "this_stack": {"electron_barrier_ev": 2.616, "hole_barrier_ev": 0.986, "r2scan_gap_at_one_k_point_ev": 2.001}, "mean_of_all_stacks": {"electron_barrier_ev": 2.706, "hole_barrier_ev": 0.896, "percent_with_a_gap": 100.0}, "partly_crystallised": false, "strongest_bragg_peak_of_the_cations": 0.368, "closest_pair_across_without_hydrogen": {"atoms": "S–O", "angstrom": 2.79}, "hydrogens_on_no_anion": 0, "oxygens_with_two_or_more_hydrogens": 1, "quench_ps": 14.4, "structure_from_learned_potential": {"lattice_angstrom": [[11.0, 0.0, 0.0], [-5.5, 9.526, 0.0], [0.0, 0.0, 24.244]], "sites_fractional": [["Mo", 0.1635, 0.6737, 0.0643], ["S", 0.8318, 0.3424, 0.0016], ["S", 0.8292, 0.3394, 0.1298], ["Mo", 0.3301, 0.0097, 0.0632], ["S", 0.9959, 0.6736, 0.0014], ["S", 0.9987, 0.675, 0.1298], ["Mo", 0.1627, 0.1741, 0.065], ["S", 0.8311, 0.8401, 0.0009], ["S", 0.831, 0.8421, 0.1293], ["Mo", 0.3295, 0.5073, 0.0646], ["S", 0.9978, 0.1754, 0.0009], ["S", 0.9968, 0.1741, 0.1292], ["Mo", 0.4996, 0.8423, 0.0629], ["S", 0.1624, 0.5066, 0.0006], ["S", 0.1641, 0.5086, 0.129], ["Mo", 0.4958, 0.3416, 0.0647], ["S", 0.1617, 0.0078, 0.0003], ["S", 0.1653, 0.0085, 0.1289], ["Mo", 0.6642, 0.6743, 0.0652], ["S", 0.329, 0.3405, 0.0007], ["S", 0.3292, 0.341, 0.1293], ["Mo", 0.8316, 0.0081, 0.0645], ["S", 0.4979, 0.673, 0.0002], ["S", 0.4973, 0.6768, 0.1277], ["Mo", 0.6641, 0.1743, 0.0643], ["S", 0.3301, 0.841, 0.9996], ["S", 0.3342, 0.8449, 0.126], ["Mo", 0.8298, 0.5072, 0.0661], ["S", 0.4982, 0.1768, 0.9998], ["S", 0.4961, 0.175, 0.1273], ["Mo", 0.9975, 0.8413, 0.0653], ["S", 0.6634, 0.5079, 0.002], ["S", 0.6615, 0.5065, 0.1298], ["Mo", 0.9972, 0.3406, 0.0653], ["S", 0.6666, 0.0096, 0.9997], ["S", 0.6641, 0.0071, 0.1276], ["Zr", 0.238, 0.5289, 0.4211], ["O", 0.3812, 0.0812, 0.6227], ["O", 0.4891, 0.2706, 0.454], ["Y", 0.1273, 0.95, 0.5901], ["Zr", 0.3308, 0.6447, 0.2943], ["Zr", 0.9548, 0.9431, 0.706], ["Y", 0.604, 0.1594, 0.4207], ["O", 0.4279, 0.5478, 0.2509], ["Zr", 0.1911, 0.2972, 0.5266], ["Zr", 0.0332, 0.6425, 0.6695], ["O", 0.4742, 0.7317, 0.7695], ["Zr", 0.3614, 0.4212, 0.6524], ["O", 0.933, 0.8219, 0.5361], ["O", 0.6919, 0.3908, 0.5421], ["O", 0.7992, 0.2383, 0.4714], ["O", 0.6875, 0.7139, 0.3876], ["Zr", 0.1678, 0.8676, 0.7743], ["O", 0.2415, 0.1291, 0.5259], ["Zr", 0.1691, 0.8092, 0.3952], ["O", 0.7942, 0.5204, 0.9015], ["O", 0.0986, 0.1925, 0.2868], ["O", 0.6875, 0.6758, 0.8542], ["O", 0.1776, 0.7767, 0.6004], ["O", 0.5513, 0.8935, 0.8708], ["Zr", 0.4499, 0.1838, 0.6971], ["O", 0.2144, 0.9161, 0.3231], ["O", 0.277, 0.4149, 0.8141], ["Zr", 0.4722, 0.8576, 0.4747], ["O", 0.6623, 0.1104, 0.7962], ["Zr", 0.1506, 0.2402, 0.7667], ["O", 0.4299, 0.6348, 0.4594], ["O", 0.3731, 0.036, 0.7559], ["Zr", 0.4811, 0.9243, 0.7818], ["O", 0.6732, 0.612, 0.4933], ["O", 0.8871, 0.6484, 0.7246], ["O", 0.6546, 0.4887, 0.7789], ["Zr", 0.4121, 0.0179, 0.2838], ["O", 0.6615, 0.3031, 0.7119], ["O", 0.2343, 0.7117, 0.4583], ["O", 0.9122, 0.4695, 0.8138], ["O", 0.805, 0.1714, 0.3629], ["O", 0.8459, 0.535, 0.6283], ["O", 0.9882, 0.1334, 0.5038], ["O", 0.0674, 0.3526, 0.3833], ["O", 0.4802, 0.8522, 0.2996], ["Y", 0.0116, 0.5945, 0.2777], ["Y", 0.3315, 0.3274, 0.2965], ["Zr", 0.7996, 0.6108, 0.5555], ["O", 0.8599, 0.3734, 0.2847], ["O", 0.1676, 0.6978, 0.733], ["Zr", 0.0202, 0.3144, 0.6578], ["Zr", 0.1611, 0.6304, 0.5421], ["Y", 0.5203, 0.5018, 0.4218], ["O", 0.8155, 0.0918, 0.2618], ["O", 0.9882, 0.1457, 0.7063], ["O", 0.955, 0.6904, 0.3517], ["O", 0.7543, 0.8312, 0.7204], ["Y", 0.8343, 0.8347, 0.4564], ["Zr", 0.9745, 0.2818, 0.3027], ["O", 0.3971, 0.4185, 0.5595], ["O", 0.2371, 0.7515, 0.2442], ["Y", 0.5323, 0.6617, 0.5541], ["O", 0.281, 0.345, 0.4508], ["Y", 0.0535, 0.9994, 0.3322], ["O", 0.9666, 0.981, 0.6247], ["O", 0.4049, 0.6165, 0.6354], ["O", 0.6744, 0.87, 0.5029], ["O", 0.1224, 0.4381, 0.4999], ["O", 0.1329, 0.4733, 0.2725], ["O", 0.5866, 0.1151, 0.2304], ["O", 0.0694, 0.4952, 0.6074], ["O", 0.6215, 0.8702, 0.6129], ["O", 0.0827, 0.9239, 0.4236], ["O", 0.3513, 0.983, 0.4272], ["Zr", 0.2833, 0.1275, 0.4393], ["O", 0.6834, 0.6426, 0.6141], ["Y", 0.4398, 0.9138, 0.6078], ["O", 0.2971, 0.8294, 0.8224], ["O", 0.4012, 0.1911, 0.2573], ["O", 0.9954, 0.287, 0.7922], ["Y", 0.8208, 0.0026, 0.5717], ["Zr", 0.6954, 0.5163, 0.6912], ["O", 0.2034, 0.4163, 0.7099], ["Zr", 0.8155, 0.2955, 0.7703], ["Y", 0.702, 0.9415, 0.3365], ["O", 0.0967, 0.0313, 0.7722], ["O", 0.5127, 0.3575, 0.6416], ["Zr", 0.7685, 0.6591, 0.3202], ["Y", 0.502, 0.558, 0.7997], ["O", 0.902, 0.012, 0.3944], ["Zr", 0.5628, 0.7616, 0.688], ["O", 0.5851, 0.4526, 0.3345], ["O", 0.8549, 0.2025, 0.6058], ["O", 0.9684, 0.5877, 0.5201], ["O", 0.5435, 0.1527, 0.3362], ["Y", 0.6474, 0.3332, 0.2708], ["Zr", 0.9283, 0.1939, 0.4303], ["Y", 0.864, 0.3594, 0.547], ["O", 0.3778, 0.7426, 0.5484], ["O", 0.5096, 0.0233, 0.5235], ["O", 0.1999, 0.6503, 0.3565], ["Zr", 0.8308, 0.6035, 0.826], ["O", 0.5837, 0.9503, 0.4096], ["O", 0.9636, 0.4292, 0.7082], ["O", 0.359, 0.5243, 0.3554], ["O", 0.4963, 0.9131, 0.6966], ["O", 0.8372, 0.8555, 0.2952], ["O", 0.0954, 0.8723, 0.6839], ["O", 0.1653, 0.2928, 0.6114], ["O", 0.0117, 0.7817, 0.8267], ["Y", 0.1455, 0.52, 0.7816], ["O", 0.2588, 0.1785, 0.3653], ["Y", 0.477, 0.258, 0.5554], ["O", 0.8026, 0.5679, 0.2546], ["O", 0.3189, 0.2574, 0.716], ["O", 0.5268, 0.5542, 0.7092], ["H", 0.2503, 0.7473, 0.2049], ["H", 0.8512, 0.0483, 0.2371], ["H", 0.4478, 0.5639, 0.2119], ["H", 0.6635, 0.0955, 0.2351], ["H", 0.4759, 0.8698, 0.8956], ["H", 0.6295, 0.9851, 0.8831], ["H", 0.7074, 0.7406, 0.8839], ["H", 0.8334, 0.4612, 0.9109]]}, "structure_after_r2scan": {"lattice_angstrom": [[11.0, 0.0, 0.0], [-5.5, 9.526, 0.0], [0.0, 0.0, 24.244]], "sites_fractional": [["Mo", 0.1863, 0.7178, 0.0631], ["S", 0.854, 0.3847, 0.9999], ["S", 0.8521, 0.3837, 0.1283], ["Mo", 0.3538, 0.0526, 0.0628], ["S", 0.0187, 0.7165, 0.9988], ["S", 0.0197, 0.7174, 0.128], ["Mo", 0.1862, 0.2173, 0.063], ["S", 0.8534, 0.8835, 0.9987], ["S", 0.854, 0.8851, 0.1278], ["Mo", 0.3532, 0.5511, 0.063], ["S", 0.0204, 0.2186, 0.9986], ["S", 0.0199, 0.2169, 0.1279], ["Mo", 0.5204, 0.8848, 0.0626], ["S", 0.1858, 0.5506, 0.9988], ["S", 0.187, 0.5511, 0.1275], ["Mo", 0.5205, 0.3856, 0.0625], ["S", 0.1862, 0.0508, 0.9986], ["S", 0.1869, 0.0512, 0.1277], ["Mo", 0.6865, 0.7177, 0.0636], ["S", 0.3528, 0.3846, 0.9983], ["S", 0.3532, 0.3836, 0.1271], ["Mo", 0.8542, 0.0513, 0.0627], ["S", 0.5202, 0.717, 0.9987], ["S", 0.5197, 0.7186, 0.1276], ["Mo", 0.6862, 0.2176, 0.0631], ["S", 0.3529, 0.8846, 0.9985], ["S", 0.3551, 0.8868, 0.1268], ["Mo", 0.8524, 0.5512, 0.0636], ["S", 0.5208, 0.2188, 0.998], ["S", 0.5204, 0.22, 0.1269], ["Mo", 0.0203, 0.8841, 0.0633], ["S", 0.6875, 0.5531, 0.9989], ["S", 0.6852, 0.5507, 0.1279], ["Mo", 0.0199, 0.3839, 0.0638], ["S", 0.6874, 0.0518, 0.9983], ["S", 0.6877, 0.0507, 0.1265], ["Zr", 0.2295, 0.5161, 0.4219], ["O", 0.3745, 0.0674, 0.6242], ["O", 0.4815, 0.2579, 0.4547], ["Y", 0.1202, 0.9361, 0.5907], ["Zr", 0.3205, 0.6309, 0.2948], ["Zr", 0.9525, 0.9368, 0.7067], ["Y", 0.5948, 0.1457, 0.4216], ["O", 0.421, 0.5373, 0.2512], ["Zr", 0.1848, 0.2845, 0.5277], ["Zr", 0.0261, 0.6234, 0.6701], ["O", 0.4791, 0.7249, 0.77], ["Zr", 0.3572, 0.4095, 0.6539], ["O", 0.9213, 0.8114, 0.5383], ["O", 0.6862, 0.3764, 0.5437], ["O", 0.7919, 0.2242, 0.471], ["O", 0.6777, 0.7011, 0.3874], ["Zr", 0.163, 0.8536, 0.7732], ["O", 0.2345, 0.1163, 0.5268], ["Zr", 0.1644, 0.7992, 0.3968], ["O", 0.7899, 0.5082, 0.9005], ["O", 0.0887, 0.178, 0.2869], ["O", 0.6956, 0.6777, 0.8509], ["O", 0.1729, 0.7646, 0.6011], ["O", 0.5322, 0.8844, 0.8742], ["Zr", 0.4455, 0.1721, 0.6983], ["O", 0.2053, 0.9023, 0.323], ["O", 0.2752, 0.409, 0.8151], ["Zr", 0.4692, 0.8435, 0.4759], ["O", 0.6603, 0.0946, 0.7966], ["Zr", 0.1482, 0.2329, 0.768], ["O", 0.4215, 0.6196, 0.4598], ["O", 0.3678, 0.0207, 0.7563], ["Zr", 0.4772, 0.9113, 0.7816], ["O", 0.6664, 0.5974, 0.493], ["O", 0.8807, 0.6175, 0.7298], ["O", 0.6451, 0.4729, 0.7809], ["Zr", 0.4022, 0.0022, 0.2844], ["O", 0.6561, 0.29, 0.7143], ["O", 0.2278, 0.7, 0.4591], ["O", 0.909, 0.4563, 0.816], ["O", 0.7988, 0.1577, 0.3632], ["O", 0.8378, 0.5265, 0.6299], ["O", 0.9819, 0.121, 0.5038], ["O", 0.0602, 0.3402, 0.3837], ["O", 0.4687, 0.8401, 0.299], ["Y", 0.0034, 0.5825, 0.2811], ["Y", 0.3218, 0.3137, 0.2972], ["Zr", 0.7907, 0.5968, 0.5563], ["O", 0.852, 0.3605, 0.2864], ["O", 0.165, 0.6838, 0.7315], ["Zr", 0.0151, 0.301, 0.658], ["Zr", 0.1547, 0.6194, 0.5428], ["Y", 0.5122, 0.4882, 0.4222], ["O", 0.8056, 0.0783, 0.2613], ["O", 0.9795, 0.1369, 0.7092], ["O", 0.9446, 0.6808, 0.3529], ["O", 0.7533, 0.8094, 0.7183], ["Y", 0.8269, 0.8197, 0.4562], ["Zr", 0.9652, 0.2676, 0.3033], ["O", 0.3921, 0.4044, 0.5601], ["O", 0.2248, 0.7386, 0.2436], ["Y", 0.5245, 0.6464, 0.5542], ["O", 0.2723, 0.3312, 0.4514], ["Y", 0.0444, 0.9843, 0.3326], ["O", 0.971, 0.9819, 0.6258], ["O", 0.3996, 0.6046, 0.6363], ["O", 0.6666, 0.8553, 0.5025], ["O", 0.1159, 0.4262, 0.5012], ["O", 0.1247, 0.4607, 0.2723], ["O", 0.5747, 0.1029, 0.2281], ["O", 0.0619, 0.4837, 0.6084], ["O", 0.6168, 0.8581, 0.6129], ["O", 0.0762, 0.9126, 0.4249], ["O", 0.3433, 0.9726, 0.4263], ["Zr", 0.2745, 0.1166, 0.44], ["O", 0.6734, 0.6297, 0.6137], ["Y", 0.4324, 0.899, 0.6089], ["O", 0.2882, 0.8062, 0.8208], ["O", 0.3929, 0.1789, 0.2585], ["O", 0.9942, 0.2784, 0.7952], ["Y", 0.8164, 0.9869, 0.5718], ["Zr", 0.6888, 0.5016, 0.6934], ["O", 0.198, 0.4036, 0.7108], ["Zr", 0.8137, 0.2823, 0.772], ["Y", 0.6932, 0.9287, 0.3368], ["O", 0.0964, 0.0228, 0.7715], ["O", 0.51, 0.3455, 0.6429], ["Zr", 0.7583, 0.646, 0.3203], ["Y", 0.5007, 0.5495, 0.8015], ["O", 0.8932, 0.9972, 0.3946], ["Zr", 0.5607, 0.7482, 0.6877], ["O", 0.5751, 0.4384, 0.3347], ["O", 0.8524, 0.1896, 0.6047], ["O", 0.9609, 0.5764, 0.5212], ["O", 0.5379, 0.1364, 0.3359], ["Y", 0.6381, 0.3182, 0.2728], ["Zr", 0.9217, 0.1799, 0.4305], ["Y", 0.8592, 0.3459, 0.5463], ["O", 0.3712, 0.7278, 0.5492], ["O", 0.5019, 0.009, 0.5236], ["O", 0.1892, 0.6374, 0.3569], ["Zr", 0.8291, 0.5934, 0.8234], ["O", 0.5744, 0.9365, 0.4095], ["O", 0.9565, 0.4117, 0.709], ["O", 0.3493, 0.5117, 0.3556], ["O", 0.4947, 0.9013, 0.6967], ["O", 0.8276, 0.8421, 0.295], ["O", 0.0785, 0.8499, 0.6849], ["O", 0.162, 0.2833, 0.6121], ["O", 0.0094, 0.7733, 0.8262], ["Y", 0.1425, 0.512, 0.7848], ["O", 0.249, 0.1654, 0.3656], ["Y", 0.4706, 0.2444, 0.5565], ["O", 0.7942, 0.5531, 0.2555], ["O", 0.3161, 0.2471, 0.7171], ["O", 0.521, 0.5416, 0.7106], ["H", 0.2374, 0.7301, 0.2046], ["H", 0.8433, 0.0315, 0.2394], ["H", 0.447, 0.5574, 0.2129], ["H", 0.6506, 0.0817, 0.2328], ["H", 0.4473, 0.861, 0.8944], ["H", 0.6055, 0.9732, 0.8884], ["H", 0.7289, 0.7583, 0.8744], ["H", 0.8308, 0.4492, 0.904]]}, "definitions": "The barrier for holes is the channel's valence edge less the insulator's, and that for electrons is the insulator's conduction edge less the channel's. By our own rule, the glass's valence edge passes over one filled level for every 20 anions, which in oxides usually puts it 0.2 to 0.7 eV under the highest, and with nitrogen can put it further. Its conduction edge passes over up to as many empty levels that are spread over fewer than ten atoms.", "run_times": ["r²SCAN and HSE06 on the channel in our DFT code, 2 runs (3 to 12 atoms): 8 to 30 s each on 16 vCPUs (AMD EPYC, Intel Xeon).", "melt, quench and vibrations of the glass with PET-MAD, 6 runs (98 atoms): 1,517 to 1,562 s each on 4 vCPUs (AMD EPYC).", "r²SCAN relaxation of the glass in our DFT code, 6 runs (98 atoms): 111 to 409 s each on 16 vCPUs (AMD EPYC).", "levels of the glass in our DFT code, once with HSE06 and twice with dielectric-dependent PBE0, 6 runs (98 atoms): 197 to 481 s each on 16 vCPUs (AMD EPYC, Intel Xeon).", "melt and quench of the film with PET-MAD, 16 runs (124 atoms): 1,610 to 2,078 s each on 4 vCPUs (AMD EPYC).", "relaxation of the sheet on the film with PET-MAD and D3, 16 runs (160 atoms): 314 to 682 s each on 4 vCPUs (AMD EPYC, Intel Xeon).", "r²SCAN+rVV10 relaxation of the stack in our DFT code, 16 runs (160 atoms): 63 to 151 s each on 16 vCPUs (AMD EPYC, Intel Xeon)."]}